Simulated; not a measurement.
{"material": "Fd-3m HfW₂(111) on Fm-3m NdSb(100)", "family": "joints between two conductors", "design": {"substrate": "NdSb", "film": "HfW2", "fit": 1}, "method": "One abrupt interface between two stoichiometric slabs in vacuum, at 0 K, with the film strained to the substrate. Indices are on the axes of each space group's standard setting. Each crystal was relaxed beforehand in r²SCAN+rVV10 in VASP. The learned potential PET-MAD ranked its faces and endings, and with D3 chose the arrangement, and but for magnetic metals and some other magnets set the film's thinning and inner displacements and each slab's far face, which DFT holds as they are. r²SCAN+rVV10 in our DFT code (PAW, 480 eV, dipole correction) relaxed up to 6 Å on each side of the interface, and the same atoms of each slab alone, for up to three pairs of endings. The values are those of the pair with the highest work of separation less the cost of its two cuts, which is the potential's less what the bare slabs gain in DFT.", "check_against_measurements": {"summary": "The works were compared with published values for 30 pairs. The 6 pairs of solid elements, whose values rest on estimated surface energies, were 0.27 J/m² off (root mean square), but the 24 of a metal on a carbide, nitride or boride, mostly measured as liquid drops and then raised by 28% (the median by which the solid metals' calculated surface energies exceed their liquids' measured surface tensions), were 1.3 J/m² too high on average, and their differences hardly beat predicting none (1.15 against 1.26 J/m²). The work functions of 41 faces, nearly all of elements, were 0.31 eV off, and 0.11 eV too low on average. Works between other compounds, and the distance, are unchecked. About a fifth of the library was added after this comparison: most of its magnets, ordered alloys and semimetals, every crystal of over 24 atoms, and those with Pr, Nd or a noble gas.", "properties": {"work of separation": {"bar": "missed, with an error in a change of 1.18 J/m², against a bar of 0.45 and 1.44 for predicting no change", "least_change_taken_as_resolved": "1.45 J/m²"}, "contact potential": {"bar": "missed, with an error in a change of 0.41 eV, against a bar of 0.30 and 0.82 for predicting no change", "least_change_taken_as_resolved": "0.45 eV"}}}, "warnings": ["The 4f electrons of Nd are held in the core, as for a trivalent atom, by pslibrary's PAW files with an added f projector that was set by agreement with VASP.", "Nothing tests how far the two crystals would react in time, or whether this interface could be grown. Other faces, endings or oxygen contents can give very different values."], "caution": "Some of these results are doubtful; see the notes after them.", "substrate": {"formula": "NdSb", "space_group": "Fm-3m", "lattice_lengths_A": [6.386, 6.386, 6.386], "face": "(100)", "cells_in_the_ending": 1, "outer_planes_before_relaxing": "NdSb, NdSb at 3.2 Å", "on_the_relaxed_bare_face": "each element's outermost atom lies at a depth of 0.0 Å for Sb and 0.2 Å for Nd", "bare_work_function_eV": 3.98}, "film": {"formula": "HfW2", "space_group": "Fd-3m", "lattice_lengths_A": [7.558, 7.558, 7.558], "face": "(111)", "cells_in_the_ending": 1, "outer_planes_before_relaxing": "W₃, Hf at 1.6 Å, W at 2.2 Å, Hf at 2.7 Å", "on_the_relaxed_bare_face": "each element's outermost atom lies at a depth of 0.0 Å for W and 1.5 Å for Hf", "note": "The lattice lengths are the unstrained crystal's, and the bare levels the strained film's.", "bare_work_function_eV": 5.16}, "fit": "5 cells of HfW₂(111) on 6 of NdSb(100), with [1-21] along [011], in 122.4 Å² and 138 atoms; the film is strained by +1.4% and −2.4% in the plane and +0.4% along its normal", "values": {"work_of_separation_J_per_m2": 2.56, "shortest_distance_across_A": 2.7, "contact_potential_eV": 1.18}, "standard_errors": {}, "definitions": {"work_of_separation_J_per_m2": "The energy to part the interface into two relaxed slabs, with the film still strained.", "shortest_distance_across_A": "The shortest distance between an atom of the substrate and one of the film.", "contact_potential_eV": "The film's work function less the substrate's, on the bare faces that join."}, "search": ["the learned potential PET-MAD, with D3's dispersion, relaxed 30 placings of 3 pairs of endings, and has a work of separation of 2.43 J/m² for this one", "NdSb ends, before relaxing and in one cell of its face, in NdSb, NdSb at 3.2 Å", "HfW₂ ends, before relaxing and in one cell of its face, in W₃, Hf at 1.6 Å, W at 2.2 Å, Hf at 2.7 Å", "the potential has no spin, and was given La in place of Nd"], "other_endings": ["in the same DFT with HfW₂ ending in Hf, W at 0.5 Å, Hf at 1.1 Å, W₃ at 2.7 Å, which ranks 0.25 J/m² behind: contact potential −0.20 eV and work of separation 2.30 J/m², with a bare work function of 3.77 eV for HfW₂ and W–Sb nearest across (its joined cell's furthest atom, of Sb, moved 0.54 Å)", "in the same DFT with HfW₂ ending in Hf, W₃ at 1.6 Å, which ranks 1.17 J/m² behind: contact potential −1.03 eV and work of separation 1.70 J/m², with a bare work function of 2.95 eV for HfW₂ and Hf–Sb nearest across (its joined cell's furthest atom, of Sb, moved 0.47 Å)"], "bonding": "shortest distance across 2.70 Å (W–Sb, the film's atom first); contacts within 1.17 times their covalent radii and 0.7 Å of both atoms' shortest: W–Sb 11.4 per nm² at 2.70–3.26 Å, W–Nd 12.3 per nm² at 2.90–3.60 Å, Hf–Nd 0.8 per nm² at 3.83 Å", "structure": {"cell_A": [[-9.032, 0.0, 0.0], [-4.516, -13.548, 0.0], [0.0, 0.0, 38.4]], "symbols": "Nd Sb Nd Sb Nd Sb Nd Sb Nd Sb Nd Sb Nd Sb Nd Sb Nd Sb Nd Sb Nd Sb Nd Sb Nd Sb Nd Sb Nd Sb Nd Sb Nd Sb Nd Sb Nd Sb Nd Sb Nd Sb Nd Sb Nd Sb Nd Sb Hf W Hf W W W Hf W Hf W W W Hf W Hf W W W Hf W Hf W W W Hf W Hf W W W Hf W Hf W W W Hf W Hf W W W Hf W Hf W W W Hf W Hf W W W Hf W Hf W W W Hf W Hf W W W Hf W Hf W W W Hf W Hf W W W Hf W Hf W W W Hf W Hf W W W", "substrate_atoms": 48, "positions_from_the_learned_potential_A": [[-6.77, -6.76, 7.47], [-9.04, -9.02, 7.31], [-9.03, -9.02, 10.63], [-6.78, -6.76, 10.64], [-6.79, -6.78, 13.92], [-9.03, -9.03, 13.9], [-9.02, -9.3, 17.21], [-6.86, -6.93, 17.27], [-6.77, -2.24, 7.47], [-9.04, -4.5, 7.31], [-9.03, -4.5, 10.63], [-6.78, -2.25, 10.64], [-6.79, -2.25, 13.92], [-9.03, -4.51, 14.03], [-9.02, -4.52, 17.41], [-6.86, -2.11, 17.26], [-2.26, -6.76, 7.47], [-4.52, -9.02, 7.31], [-4.52, -9.02, 10.63], [-2.26, -6.76, 10.64], [-11.26, -6.78, 13.92], [-4.51, -9.0, 13.86], [-4.5, -9.08, 17.08], [-11.16, -6.94, 17.3], [-2.26, -2.24, 7.47], [-4.52, -4.5, 7.31], [-4.52, -4.5, 10.63], [-2.26, -2.25, 10.64], [-2.23, -2.25, 13.92], [-4.51, -4.51, 13.97], [-4.51, -4.53, 17.2], [-2.13, -2.11, 17.3], [-6.77, -11.27, 7.47], [-9.04, -13.53, 7.31], [-9.03, -13.54, 10.63], [-6.78, -11.28, 10.64], [-6.77, -11.29, 13.8], [-4.51, -0.02, 13.86], [-9.02, -13.52, 17.07], [-6.76, -11.3, 16.88], [-11.29, -11.27, 7.47], [-4.52, -13.53, 7.31], [-4.52, -13.54, 10.63], [-11.29, -11.28, 10.64], [-11.28, -11.29, 13.8], [-13.54, -13.54, 13.9], [-4.5, -13.3, 17.2], [-11.28, -11.29, 16.88], [-4.64, -12.64, 31.09], [-12.17, -9.94, 30.67], [-6.12, -9.94, 30.16], [-8.38, -0.46, 28.54], [-3.86, -11.29, 28.54], [-6.12, -12.65, 28.54], [-6.11, -9.94, 26.89], [-4.61, -12.65, 26.36], [-12.13, -9.94, 25.8], [-5.34, -11.3, 24.15], [-5.34, -8.59, 24.17], [-12.12, -12.65, 24.14], [-12.09, -9.95, 22.51], [-6.08, -9.95, 21.97], [-4.56, -12.68, 21.33], [-6.81, -8.53, 19.78], [-6.8, -11.31, 19.62], [-4.52, -10.01, 19.95], [-4.64, -1.81, 31.09], [-7.65, -12.65, 30.67], [-10.63, -12.65, 30.16], [-3.86, -3.16, 28.54], [-3.86, -0.46, 28.54], [-6.12, -1.81, 28.54], [-10.63, -12.65, 26.89], [-4.61, -1.81, 26.36], [-7.61, -12.65, 25.8], [-5.34, -0.45, 24.17], [-9.86, -11.29, 24.15], [-3.08, -1.8, 24.16], [-7.58, -12.63, 22.51], [-10.6, -12.64, 21.98], [-4.57, -1.79, 21.43], [-11.31, -11.28, 19.63], [-6.81, -0.51, 19.78], [-9.04, -12.58, 19.95], [-4.64, -7.22, 31.09], [-3.14, -4.52, 30.67], [-6.12, -4.52, 30.16], [-3.86, -8.58, 28.54], [-3.86, -5.87, 28.54], [-6.12, -7.23, 28.54], [-6.11, -4.52, 26.89], [-4.61, -7.23, 26.36], [-3.1, -4.52, 25.8], [-5.34, -5.89, 24.19], [-5.34, -3.15, 24.19], [-3.08, -7.24, 24.16], [-3.06, -4.52, 22.57], [-6.11, -4.52, 22.09], [-4.57, -7.25, 21.43], [-6.79, -3.16, 19.83], [-6.79, -5.88, 19.83], [-4.54, -4.52, 20.09], [-9.16, -4.52, 31.09], [-7.65, -1.81, 30.67], [-1.6, -1.81, 30.16], [-8.38, -5.87, 28.54], [-8.38, -3.17, 28.54], [-1.61, -4.52, 28.54], [-1.6, -1.81, 26.89], [-9.13, -4.52, 26.36], [-7.61, -1.81, 25.8], [-9.86, -3.16, 24.14], [-0.82, -0.45, 24.14], [-7.62, -4.52, 24.18], [-7.59, -1.81, 22.5], [-1.55, -1.8, 21.95], [-9.08, -4.52, 21.36], [-2.32, -0.45, 19.79], [-2.34, -3.22, 19.84], [-9.05, -1.85, 19.69], [-9.16, -9.93, 31.09], [-7.65, -7.23, 30.67], [-10.63, -7.23, 30.16], [-8.38, -11.29, 28.54], [-8.38, -8.58, 28.54], [-10.64, -9.94, 28.54], [-10.63, -7.23, 26.89], [-9.13, -9.94, 26.36], [-7.61, -7.23, 25.8], [-9.85, -8.59, 24.14], [-9.86, -5.88, 24.14], [-7.6, -9.94, 24.13], [-7.59, -7.23, 22.5], [-10.58, -7.24, 21.95], [-9.07, -9.9, 21.33], [-2.34, -5.83, 19.84], [-11.34, -8.59, 19.79], [-9.05, -7.18, 19.69]], "relaxed_positions_A": [[-6.77, -6.76, 7.47], [-9.04, -9.02, 7.31], [-9.03, -9.02, 10.63], [-6.78, -6.76, 10.64], [-6.8, -6.77, 13.86], [-9.03, -9.03, 13.84], [-9.05, -9.31, 17.14], [-6.88, -6.94, 17.17], [-6.77, -2.24, 7.47], [-9.04, -4.5, 7.31], [-9.03, -4.5, 10.63], [-6.78, -2.25, 10.64], [-6.8, -2.25, 13.86], [-9.04, -4.51, 13.97], [-9.04, -4.52, 17.4], [-6.88, -2.09, 17.17], [-2.26, -6.76, 7.47], [-4.52, -9.02, 7.31], [-4.52, -9.02, 10.63], [-2.26, -6.76, 10.64], [-11.26, -6.77, 13.86], [-4.52, -9.0, 13.79], [-4.52, -9.08, 16.93], [-11.19, -6.94, 17.21], [-2.26, -2.24, 7.47], [-4.52, -4.5, 7.31], [-4.52, -4.5, 10.63], [-2.26, -2.25, 10.64], [-2.23, -2.25, 13.86], [-4.52, -4.51, 13.87], [-4.54, -4.51, 17.03], [-2.16, -2.09, 17.2], [-6.77, -11.27, 7.47], [-9.04, -13.53, 7.31], [-9.03, -13.54, 10.63], [-6.78, -11.28, 10.64], [-6.77, -11.28, 13.75], [-4.52, -0.02, 13.79], [-9.04, -13.5, 16.93], [-6.78, -11.28, 16.8], [-11.29, -11.27, 7.47], [-4.52, -13.53, 7.31], [-4.52, -13.54, 10.63], [-11.29, -11.28, 10.64], [-11.29, -11.29, 13.75], [-13.55, -13.54, 13.84], [-4.53, -13.27, 17.14], [-11.3, -11.3, 16.8], [-4.61, -12.65, 30.98], [-12.14, -9.94, 30.57], [-6.08, -9.94, 30.05], [-8.35, -0.46, 28.43], [-3.83, -11.3, 28.43], [-6.09, -12.65, 28.43], [-6.08, -9.94, 26.79], [-4.58, -12.65, 26.25], [-12.1, -9.94, 25.69], [-5.32, -11.31, 24.04], [-5.32, -8.59, 24.05], [-12.1, -12.66, 24.03], [-12.08, -9.95, 22.4], [-6.08, -9.95, 21.86], [-4.56, -12.71, 21.19], [-6.82, -8.57, 19.66], [-6.8, -11.32, 19.5], [-4.53, -10.02, 19.84], [-4.61, -1.81, 30.98], [-7.62, -12.65, 30.57], [-10.6, -12.65, 30.05], [-3.83, -3.17, 28.43], [-3.83, -0.46, 28.43], [-6.09, -1.81, 28.43], [-10.6, -12.65, 26.79], [-4.58, -1.82, 26.25], [-7.58, -12.65, 25.69], [-5.32, -0.45, 24.05], [-9.84, -11.29, 24.04], [-3.06, -1.81, 24.04], [-7.56, -12.64, 22.4], [-10.6, -12.64, 21.86], [-4.56, -1.78, 21.28], [-11.31, -11.27, 19.51], [-6.82, -0.46, 19.65], [-9.04, -12.57, 19.85], [-4.61, -7.23, 30.98], [-3.11, -4.52, 30.57], [-6.08, -4.53, 30.05], [-3.83, -8.59, 28.43], [-3.83, -5.88, 28.43], [-6.09, -7.23, 28.43], [-6.08, -4.53, 26.79], [-4.58, -7.23, 26.25], [-3.06, -4.52, 25.69], [-5.33, -5.89, 24.07], [-5.33, -3.16, 24.07], [-3.06, -7.24, 24.04], [-3.04, -4.52, 22.46], [-6.1, -4.52, 21.95], [-4.55, -7.26, 21.28], [-6.78, -3.16, 19.7], [-6.78, -5.87, 19.7], [-4.55, -4.52, 19.93], [-9.13, -4.52, 30.98], [-7.62, -1.81, 30.57], [-1.57, -1.82, 30.05], [-8.35, -5.88, 28.43], [-8.35, -3.17, 28.43], [-1.57, -4.52, 28.43], [-1.57, -1.82, 26.79], [-9.09, -4.53, 26.25], [-7.58, -1.82, 25.69], [-9.84, -3.17, 24.04], [-0.8, -0.46, 24.03], [-7.6, -4.52, 24.06], [-7.58, -1.81, 22.38], [-1.55, -1.8, 21.83], [-9.09, -4.52, 21.22], [-2.31, -0.42, 19.66], [-2.36, -3.23, 19.7], [-9.05, -1.86, 19.59], [-9.13, -9.94, 30.98], [-7.62, -7.23, 30.57], [-10.6, -7.23, 30.05], [-8.35, -11.3, 28.43], [-8.35, -8.59, 28.43], [-10.61, -9.94, 28.43], [-10.6, -7.23, 26.79], [-9.09, -9.94, 26.25], [-7.58, -7.23, 25.69], [-9.83, -8.59, 24.03], [-9.84, -5.88, 24.03], [-7.58, -9.94, 24.03], [-7.58, -7.24, 22.38], [-10.58, -7.24, 21.83], [-9.07, -9.88, 21.19], [-2.36, -5.81, 19.71], [-11.35, -8.62, 19.66], [-9.05, -7.18, 19.59]], "largest_force_eV_per_A": 0.065}, "notes_on_the_results": {"warnings": ["NdSb has few states at its Fermi level, which its faces, strain or doping can therefore move, and it's calculated without spin–orbit coupling."]}, "run_times": ["structure search with the learned potential PET-MAD and D3 (138 atoms): 200 s on 16 vCPUs (Intel Xeon).", "r²SCAN+rVV10 relaxation of a slab in our DFT code, 7 runs (48 to 138 atoms): 53 to 1,006 s each on 16 vCPUs (AMD EPYC, Intel Xeon).", "r²SCAN+rVV10 single point of a slab in our DFT code, 6 runs (90 to 138 atoms): 115 to 473 s each on 60 vCPUs (Intel Xeon).", "r²SCAN+rVV10 single point of a slab in our DFT code (48 atoms): 51 s on 16 vCPUs (AMD EPYC)."]}